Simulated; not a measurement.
{"property": "XPS core-level shifts at a defect", "host": "zinc-blende GaAs", "formula": "GaAs", "space_group": "F-43m", "defect": "B on a site of Ga next to a vacancy of Ga", "symbol": "B_Ga–v_Ga(-3)", "charge": -3, "series": ["Core-level shifts of B in zinc-blende GaAs", "Core-level shifts of the host's atoms around a guest on a site of Ga next to a vacancy of Ga in zinc-blende GaAs"], "method": "Every value is calculated by DFT, and not measured, in the plane-wave PAW program VASP 6.6.1. The cell has 216 sites, on a lattice from r²SCAN in our DFT code, with one mean-value k-point, a cutoff of 410 eV, a finer grid for the density than usual and the PAW files As_GW, B_GW and Ga_GW. The Ga that gets a hole has Ga_d_GW instead, whose d shell is in the valence, both with the hole and without, but not in the relaxation or the table of atoms. The start is the lowest state of this charge in an earlier search of many sites, shapes and spins, in r²SCAN and HSE06. Its relaxation is in the meta-GGA r²SCAN, as a closed shell. That state's bonds, charges and core levels are used to choose at most three atoms, within 5.5 Å of the defect. On that structure, r²SCAN, the screened hybrid HSE06 and the GGA PBEsol give each one's binding energy as the difference of two total energies (ΔSCF), without and with a whole core hole. Its electron leaves the cell, the valence electrons relax, and the atoms and the other core electrons are held. The hole has no spin, and there is no spin–orbit coupling. Such an energy holds a constant of the PAW file, so only its shift is given, from a reference in the same supercell. Our own code aligns each cell with the perfect one by its far atoms' core levels, and takes out the potential of a charged defect's images, as Kumagai and Oba's point charges (Phys. Rev. B 89, 195205) in the crystal's calculated static permittivity. Bader charges are from critic2, with the smooth valence density summed in the whole density's basins, so they can differ from all-electron ones. The warm-ups start from neutral atoms' density, which in a charged cell draws a harmless warning from VASP's mixer (BRMIX).", "definitions": "A positive shift is to a higher binding energy. It's that between two peaks of one sample, with one Fermi level, in the limit of few defects. A defect that moves the Fermi level also moves all the peaks together, which isn't counted. A charged defect's own potential is counted, with no screening by free carriers or by a nearby defect of the other sign. The initial-state part is from the Kohn–Sham core level in the ground state, and the screening part is the rest, which is negative where the electrons screen the hole better than at the reference. The final state is the one that an SCF with a closed shell reached, and there are no satellites, widths or intensities. Few atoms lie beside a dilute defect, so a shift doesn't show that its peak could be seen. A small v is a vacancy.", "lab_check": "This method missed its lab check, whose mark was a mean miss of 25%. On 36 shifts of a host's atom with one or two known bonds changed, r²SCAN's mean miss was 0.63 eV, or 56% of the measured shifts' mean size (59% in HSE06 and 52% in PBEsol). Of the 34 that were measured at 0.3 eV or more, it gave 33 the right sign and 1 almost no shift, but it gave the smaller shift of Si–H in silicon the wrong sign. All are lines of O, C, Si, Ge or As, so no metal's line was checked, and none was measured at a lone defect in a bulk crystal. They are of the same bond at a surface, at an interface or in a film, where its strain, screening and charge differ. Our shift was too large in 13 of the 14 where our defect was charged (mostly O–H), and too small in 15 of the 22 where it was neutral. On 6 shifts between two forms of a guest, mostly in heavily doped or implanted samples, r²SCAN's mean miss was 2.55 eV (89%), with every sign right. Most of that miss is from two shifts in SiO₂ between forms of opposite charge, which it made about 2.5 times too large.", "known_error": "In our tests in r²SCAN, a cell about twice as large moved 35 shifts at 16 charged defects by a mean 0.02 eV (1.5% of their mean size) and at most 0.08, and 12 shifts at 6 neutral ones by a mean 0.04 eV (6%) and at most 0.15, at a deep defect in silicon. A cutoff of 600 eV with harder PAW files for the light elements moved 20 shifts by a mean 0.01 eV (0.7%). Like atoms' core levels in the perfect cells differ by up to 0.04 eV, and mostly by under 0.01, so a shift of under 0.1 eV means little. Searching 61 defects again, with three times the random moves, found a lower state at 7 of their 183 stable charges (4%).", "notes": ["With one k-point, atoms that should be alike beside a deep defect in silicon can differ in their places and shifts, and the most shifted of them is the one given. This host's narrow gap probably gives it the same error.", "In our test on one pair of gas molecules, the frozen core of this PAW file for B made the B 1s shift 7% larger than all-electron ΔSCF's in PySCF.", "This PAW file for As freezes the shallow 3d shell that holds the hole, which can put its shifts off, above all beside O or F. "], "lines": [{"line": "B 1s", "atom": "B1", "which": "the defect's own B", "neighbours_in_r²SCAN": "4 As at 2.13 to 2.19 Å", "Bader_charge_in_r²SCAN_e": 0.2, "against": "the line of B_Ga(0) in the same crystal", "shift_eV": {"r²SCAN": -0.92, "HSE06": -0.93, "PBEsol": -0.86}, "agreement_between_methods": "The three methods agree on the sign. They span 0.07 eV, or 8% of their mean size.", "parts_in_r²SCAN_eV": {"initial_state": -0.94, "screening": 0.02}, "alignment_and_images_included_in_r²SCAN_eV": -0.53, "reference_sites_in_r²SCAN": [{"neighbours": "4 As at 2.17 Å", "Bader_charge_e": 0.25}]}, {"line": "As 3d", "atom": "As3", "which": "the As whose bonds the defect changes most, or one of several such, which is on or near a site of its own, 2.1 Å from the nearest part of the defect", "neighbours_in_r²SCAN": "1 B at 2.13 Å and 2 Ga at 2.45 to 2.46 Å", "Bader_charge_in_r²SCAN_e": -0.39, "against": "the line of As in the perfect crystal", "shift_eV": {"r²SCAN": -1.21, "HSE06": -1.23, "PBEsol": -1.11}, "agreement_between_methods": "The three methods agree on the sign. They span 0.12 eV, or 10% of their mean size.", "parts_in_r²SCAN_eV": {"initial_state": -1.22, "screening": 0.01}, "alignment_and_images_included_in_r²SCAN_eV": -0.56, "reference_sites_in_r²SCAN": [{"neighbours": "4 Ga at 2.45 Å", "Bader_charge_e": -0.67}]}, {"line": "Ga 2p", "atom": "Ga19", "which": "of the Ga at and around the defect, the one with the largest initial-state shift, which is on or near a site of its own, 3.9 Å from the nearest part of the defect", "neighbours_in_r²SCAN": "4 As at 2.42 to 2.49 Å", "Bader_charge_in_r²SCAN_e": 0.62, "against": "the line of Ga in the perfect crystal", "shift_eV": {"r²SCAN": -0.83, "HSE06": -0.84, "PBEsol": -0.78}, "agreement_between_methods": "The three methods agree on the sign. They span 0.06 eV, or 7% of their mean size.", "parts_in_r²SCAN_eV": {"initial_state": -0.82, "screening": -0.01}, "alignment_and_images_included_in_r²SCAN_eV": -0.53, "reference_sites_in_r²SCAN": [{"neighbours": "4 As at 2.45 Å", "Bader_charge_e": 0.67}]}], "structure_in_r²SCAN": {"shape": "One B lies on a 4-fold site of Ga, with 4 As at 2.13 to 2.19 Å. A 4-fold site of Ga is empty, 4.02 Å from the B.", "largest_force_eV_per_Å": 0.03, "triplet_above_the_closed_shell_at_this_structure_and_k_point_eV": 1.27, "nearest_and_most_shifted_atoms": {"columns": "atom, x, y and z (Å from the defect's middle), Bader charge (e), and initial-state shift (eV; As 3d, B 1s and Ga 2p) from its own site in the perfect crystal, or for one of the defect's own atoms from its reference. The initial-state shifts of Ga are rough here, with the d shell frozen, which has moved them by up to 0.6 eV, or more than their size", "rows": ["B1 0.030 -1.424 -1.421 +0.20 -0.94", "As2 -1.249 2.663 0.199 -0.50 -1.27", "As3 1.040 -0.092 -0.107 -0.39 -1.22", "As4 -1.271 0.193 2.677 -0.51 -1.32", "As5 1.232 -2.687 -2.692 -0.54 -0.34", "As6 1.225 2.690 2.672 -0.52 -1.31", "As7 -1.281 -2.646 -0.160 -0.55 -0.42", "As8 -1.277 -0.160 -2.649 -0.55 -0.43", "Ga9 2.645 -1.345 1.269 +0.63 -0.71", "Ga10 2.650 1.272 -1.358 +0.63 -0.71", "Ga11 -2.700 1.436 -1.303 +0.62 -0.71", "Ga12 -2.708 -1.307 1.439 +0.62 -0.71", "Ga13 2.748 -4.176 -1.403 +0.65 -0.43", "Ga14 2.748 -1.398 -4.179 +0.65 -0.42", "Ga15 -2.774 4.172 1.335 +0.62 -0.79", "Ga16 -0.115 4.172 -1.324 +0.62 -0.79", "Ga17 2.719 1.519 4.173 +0.62 -0.79", "Ga18 -0.124 -1.325 4.175 +0.63 -0.79", "Ga19 -2.785 1.332 4.182 +0.62 -0.80", "Ga20 2.727 4.184 1.511 +0.62 -0.80"]}, "references": {"B_Ga(0)": "One B lies on a 4-fold site of Ga, with 4 As at 2.17 Å."}, "primitive_cell_Å": ["2.8340 -2.8341 0.0000", "-2.8340 0.0000 -2.8340", "2.8340 2.8341 0.0000"], "supercell_matrix": [[3, 6, 3], [3, 0, 3], [3, 0, -3]], "nearest_image_Å": 17}, "run_times": ["r²SCAN relaxation in VASP, with core levels and a triplet's single point, 2 runs (215 to 216 atoms): 1,408 to 2,419 s each on 16 vCPUs (AMD EPYC).", "r²SCAN relaxation of the perfect cell in VASP, with core levels (216 atoms): 655 s on 16 vCPUs (AMD EPYC).", "r²SCAN single point in VASP, and its Bader charges in critic2, 3 runs (215 to 216 atoms): 948 to 1,226 s each on 16 vCPUs (AMD EPYC, Intel Xeon).", "r²SCAN single points without a core hole and with each, in VASP, from a semilocal warm-up, 5 runs (215 to 216 atoms): 730 to 1,416 s each on 16 vCPUs (AMD EPYC).", "HSE06 single point without a core hole, in VASP, from a semilocal warm-up, 5 runs (215 to 216 atoms): 1,531 to 2,735 s each on 16 vCPUs (AMD EPYC, Intel Xeon).", "HSE06 single point with a core hole, in VASP, from a semilocal warm-up, 6 runs (215 to 216 atoms): 1,533 to 2,634 s each on 16 vCPUs (AMD EPYC, Intel Xeon).", "PBEsol single points without a core hole and with each, in VASP, from a semilocal warm-up, 5 runs (215 to 216 atoms): 333 to 630 s each on 16 vCPUs (AMD EPYC, Intel Xeon).", "PBEsol single point without a core hole, in VASP, from a semilocal warm-up (216 atoms): 140 s on 16 vCPUs (Intel Xeon)."]}